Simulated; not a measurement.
{"formula": "Ba2TeSe", "space_group": "R-3m", "property": "surface energy and band edges", "of": {"face": "(1 0 -1 1)", "termination": "half a plane of Se, with Ba at 1.05 Å beneath it as cut"}, "method": {"name": "r²SCAN+rVV10 on a slab, with HSE06 for the band edges that are marked so", "program": "dft", "known_error": "In our tests on ten faces, ionisation energies were on average 0.4 eV off in HSE06 and 0.8 in r²SCAN, and up to 1.1 and 1.7 too low (MgO), and seven faces' affinities 0.3 and 0.4 eV off on average, and up to 0.9 and 1.2; the surface energy is untested."}, "notes": ["The band edges are the crystal's own, and leave out the face's states in the gap.", "The cut leaves half of one plane on each side, and a face that ends in a whole plane can have very different values.", "The cut breaks 7.8 Ba–Se (3.34 Å) and 5.2 Ba–Te (3.47 Å) bonds per nm², for the two new faces together.", "The slab is bare and stoichiometric. A learned potential (PET-OMat) chose its cut and starting positions, from which r²SCAN+rVV10 relaxed it, with its middle held. A reconstruction may have been missed.", "The remaining notes are on the crystal's structure and ground state.", "The gap in r²SCAN+rVV10 is typically 20 to 30% too narrow, by our tests.", "With spin–orbit coupling a gap in r²SCAN+rVV10 is usually too narrow, so it needn't be nearer the real one than the gap without."], "structure": {"cell": {"a": 4.81, "c": 23.646}, "sites": [["Ba", "6c", 0, 0, 0.2451], ["Te", "3a", 0, 0, 0], ["Se", "3b", 0, 0, 0.5]], "relaxed_in": "r²SCAN+rVV10", "starting_structure": "a calculated one from the Alexandria database", "slab": {"atoms": 48, "thickness_A": 24.6, "surface_cell": {"a": 8.36, "b": 9.62, "gamma": 73.3}}}, "values": {"surface_energy_J_per_m2": 0.72, "ionisation_energy_eV": 4.93, "electron_affinity_eV": 2.97, "ionisation_energy_hse06_eV": 5.17, "electron_affinity_hse06_eV": 2.78, "gap_at_face_eV": 1.7, "filled_surface_states_above_valence_top_eV": 0.26, "tensile_surface_stress_averaged_over_directions_N_per_m": -0.3, "outer_atoms_move_out_from_slab_middle_A": {"Se": -0.29}}, "ground_state": {"method": "r²SCAN+rVV10", "program": "dft", "energy_above_hull_meV_per_atom": 12, "magnetic_order": "none"}, "notes_on_the_results": {"notes": ["The values leave out spin–orbit coupling, which takes the crystal's gap from 1.96 to 1.73 eV, and can move both band edges.", "Another cut of this face gives 0.69 J/m²."]}, "run_times": {"this_property": ["The learned potential PET-OMat, first guess at the structure, which DFT may not use (4 atoms): 10 s on 4 vCPUs (AMD EPYC).", "The learned potential PET-OMat, screening and relaxations of candidate slabs, 3 runs (at most 128 atoms): from 24 s (1 face) to 94 s (13 faces) on 16 vCPUs (Intel Xeon), summing to 2.4 min.", "r²SCAN+rVV10 relaxation in a fixed cell, 8 runs (cell with vacuum): from 16 s (20 atoms, 8 k-points, 4 steps) to 48 s (44 atoms, 4 k-points, 5 steps) on 16 vCPUs, summing to 4.2 min.", "r²SCAN+rVV10 single point, 10 runs (cell with vacuum): from 13 s (32 atoms, 4 k-points) to 41 s (48 atoms, 9 k-points) on 16 vCPUs, summing to 4.4 min.", "r²SCAN+rVV10 single point, 5 runs: from 8 s (4 atoms, 120 k-points) to 22 s (28 atoms, 2 k-points, cell with vacuum) on 4 vCPUs (AMD EPYC), summing to 71 s.", "r²SCAN+rVV10 single point with band energies, 4 runs (cell with vacuum): from 34 s (28 atoms, 15 k-points, bands at 18 k-points) to 1.9 min (48 atoms, 9 k-points, bands at 17 k-points) on 16 vCPUs (AMD EPYC), summing to 5.7 min.", "r²SCAN+rVV10 single point with band energies, 2 runs (4 atoms, bands at 1 k-point): 4 s (49 k-points) and 5 s (64 k-points) on 4 vCPUs (AMD EPYC).", "HSE06 single point, 5 runs: from 7 s (4 atoms, 64 k-points) to 80 s (32 atoms, 4 k-points, cell with vacuum) on 16 vCPUs (AMD EPYC), summing to 4.2 min.", "Together these used 5.7 vCPU-hours.", "These runs were for 4 cuts of its faces together."]}}